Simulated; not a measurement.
{"formula": "NiPdP", "space_group": "P-62m", "property": "orbital make-up of the electronic states", "method": {"name": "r²SCAN, with Löwdin's projections of the states", "program": "our DFT code", "known_error": "In our tests on 61 crystals, our DFT code and VASP agreed within 0.05 eV on a centre and 1 point on a share nine times in ten, but another choice of orbitals often changes a share by 10 to 60% of itself, and typically moves a centre by 0.1 eV, or by 0.3 for an early metal's d and 0.7 for a metal's p."}, "notes": ["Our DFT code projects the states on free atoms' orbitals, made orthogonal by Löwdin's method, and our own script averages over energy, so counts and shares are approximate.", "A shell's centre is the mean energy of the middle 80% of its filled states, over all its element's atoms, and its marks are the means around their 10% and 90% points. Its count includes its share of the bonds, so a formally empty shell has one too.", "Energies are from the Fermi level, and states are counted down to −12 eV, or −17 for P 3p. A shell may have gaps between its marks, so its centre is a mean and needn't be a level. Weight in a distant band can pull a mark far out, and the centre too.", "Densities of states are of both spins, and are converged to about 5%, except beside narrow peaks and in dips. Those at the Fermi level are averaged over about 0.1 eV, so beside a steep edge they take in its tail.", "The rest of the states lies in shells that aren't named, such as most elements' outer s, or in no orbital, as between the atoms. Most metals' empty p shells aren't projected on, so their neighbours' counts and shares take in part of that weight.", "The remaining notes are on the crystal's structure and ground state.", "A real form can lie above another if it is made at high pressure or temperature. DFT can also misrank two forms, as r²SCAN puts rutile above anatase, and hcp Co above bcc."], "caution": "The crystal's structure or ground state is in some doubt; see the notes after the results.", "structure": {"cell": {"a": 5.978, "c": 3.628}, "sites": [["Ni", "3f", 0.2535, 0, 0], ["Pd", "3g", 0.5945, 0, 0.5], ["P", "1b", 0, 0, 0.5], ["P", "2c", "1/3", "2/3", 0]], "relaxed_in": "r²SCAN", "starting_structure": "a calculated one from the Materials Project"}, "values": {"filled_shells": {"Ni 3d": {"electrons_per_atom": 8.8, "centre_eV": -2.58, "lower_mark_eV": -4.8, "upper_mark_eV": -1.3}, "Pd 4d": {"electrons_per_atom": 9.1, "centre_eV": -3.95, "lower_mark_eV": -6.4, "upper_mark_eV": -1.7}, "P 3p": {"electrons_per_atom": 3.7, "centre_eV": -5.67, "lower_mark_eV": -7.8, "upper_mark_eV": -1.5}}, "states_at_the_fermi_level_per_eV_per_atom": 0.62, "mean_states_per_eV_per_atom_in_ranges_from_the_fermi_level": {"−1.5 to 0 eV": 0.51, "−0.3 to 0 eV": 0.61, "0 to 0.3 eV": 0.49, "0 to 1.5 eV": 0.48}, "shares_at_the_fermi_level_percent": {"Ni 3d": 39, "P 3p": 27, "Pd 4d": 22, "the rest": 12}, "states_at_the_fermi_level_per_eV_per_atom_of_its_element": {"Ni 3d": 0.73, "Pd 4d": 0.41, "P 3p": 0.51}}, "ground_state": {"method": "r²SCAN", "program": "our DFT code", "energy_above_hull_meV_per_atom": 47, "magnetic_order": "none"}, "notes_on_the_results": {"notes": ["Within 1.5 eV of the Fermi level the density of states, per eV and atom and averaged over about 0.1 eV, is highest (1.60) at the lower end of that range. Within 1.5 eV of the Fermi level it is lowest (0.16) at −0.75 eV.", "The remaining notes are on the crystal's structure and ground state.", "Another structure of this formula, one built by analogy with a form of CoPdP, in space group P4/nmm, lies 15 meV per atom below the crystal."]}, "run_times": {"this_property": ["Our DFT code, r²SCAN single point with density of states (9 atoms, 490 k-points, 3,042-point k-mesh for the density of states): 82 s on 4 vCPUs (AMD EPYC)."]}}